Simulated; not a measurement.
{"formula": "Cs2AgZn(SCN)5", "space_group": "Pmn2_1", "property": "Bader charges", "method": {"name": "r²SCAN, with Bader's analysis of the density", "program": "our DFT code", "known_error": "In our tests on over 100 crystals, our DFT code's and VASP's mean charges of an element differed by 0.01 e in the median, and by about 0.3 e at most, in perchlorates, where our DFT code's match a calculation with all the electrons."}, "notes": ["Sites are numbered by element in the order of the structure's list, and are given only where an element's atoms differ by 0.05 e or more.", "A Bader charge is not an oxidation state: in a salt it's usually smaller, and in an alloy it also counts how the atoms share the space.", "Our own script averages the atoms' charges, and gives any maximum of the density on a bond between two like atoms of a non-metal or metalloid to those atoms.", "The remaining notes are on the crystal's structure and ground state.", "r²SCAN puts Cu's and Ag's filled d levels too high, so such a compound's gap is typically 0.6 to 1.1 eV too narrow, and can close."], "structure": {"cell": {"a": 10.896, "b": 5.961, "c": 13.302}, "sites": [["Cs", "4b", 0.2305, 0.0171, 0], ["Ag", "2a", 0, 0.4667, 0.3202], ["Zn", "2a", 0, 0.9846, 0.7366], ["C", "2a", 0, 0.0068, 0.2188], ["C", "2a", 0, 0.3475, 0.9033], ["C", "2a", 0, 0.344, 0.5723], ["C", "4b", 0.2096, 0.6366, 0.742], ["N", "2a", 0, 0.1687, 0.6131], ["N", "2a", 0, 0.1905, 0.8493], ["N", "2a", 0, 0.9846, 0.1313], ["N", "4b", 0.1473, 0.7975, 0.7403], ["S", "2a", 0, 0.0349, 0.3417], ["S", "2a", 0, 0.5478, 0.9841], ["S", "2a", 0, 0.58, 0.5123], ["S", "4b", 0.2056, 0.5869, 0.2414]], "relaxed_in": "r²SCAN", "starting_structure": "a measured one from the Crystallography Open Database"}, "values": {"mean_charges_e": {"Cs": 0.89, "Ag": 0.47, "Zn": 1.38, "C": 0.53, "N": -1.46, "S": 0.2}, "charges_of_unlike_sites_e": {"C1": 0.55, "C2": 0.49, "C3": 0.53, "C4": 0.55, "N1": -1.47, "N2": -1.5, "N3": -1.39, "N4": -1.47, "S1": 0.08, "S2": 0.23, "S3": 0.22, "S4": 0.24}, "mean_basin_volumes_Å3": {"Cs": 39.6, "Ag": 22.1, "Zn": 11.0, "C": 11.5, "N": 20.4, "S": 30.8}}, "ground_state": {"method": "r²SCAN", "program": "our DFT code", "energy_above_hull_meV_per_atom": 169, "magnetic_order": "none"}, "run_times": {"this_property": ["Our DFT code, r²SCAN single point with Bader charges (38 atoms, 60 k-points): 40 s on 16 vCPUs (AMD EPYC)."]}}